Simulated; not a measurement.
{"material": "amorphous Hf₇₄Si₁₈Al₈ oxide", "family": "amorphous high-κ oxides", "design": {"base": "Hf", "second": "Al", "second_percent": 8, "third": "Si", "third_percent": 18, "fourth": null, "fourth_percent": 0, "nitrogen": 0}, "nominal_atomic_percent": {"Al": 2.7, "Hf": 25.0, "O": 66.22, "Si": 6.08}, "method": "One cell of this glass, which learned potentials quenched from the melt and DFT then relaxed. One cell's values scatter about the glass's. Springs kept the hot anions from pairing. So fast a quench leaves more disorder than a real glass has, and the composition may really crystallise or unmix. VASP then calculated the cells in r²SCAN+rVV10 at one k-point, without spin. A cell counts as relaxed if no force is over 0.15 eV/Å. A learned potential proposes how the ions follow a strain or a field, and directions in which it slides are pinned. That can leave one cell's modulus a fifth too high. The moduli are Voigt's averages, an upper bound. Neighbours are counted within 1.32 times the cation's usual distance to its three nearest anions, and their means are over the cations. The mean bond length averages each kind of bond's median. The formation energy is from the elements' crystals and molecules, whose runs had their own cutoff and k-meshes, with no correction. The electrons' responses are plain r²SCAN's. The spectrum is of independent electrons on a finer mesh, with the empty bands raised by HSE06's shift. Tauc's line is fitted where α is 30,000 to 200,000 per cm, and no gap is given where it ends well below the cells' lowest transitions. The index is at 633 nm, from ε∞ in a finite field, with that spectrum's dispersion.", "check_against_measurements": {"summary": "Against measurements on dense films and bulk glasses of oxides and oxynitrides, this method's mean error, and its root-mean-square error in a change, were: density 1% low and 5% (45 cases); Young's modulus 18% low and 21% (29 cases); index 1% high and 3% (34 cases); dielectric constant κ 3% low and 37% (76 cases); Tauc gap 13% low and 23% (31 cases, and 1 with no value). Over amorphous materials of all sorts, they were 1% high and 2% for 50 bond lengths, and 1% high and 13% for 53 coordination numbers. No formation energy or thermal conductivity was compared.", "properties": {"density": {"bar": "met", "least_change_taken_as_resolved": "12%"}, "Young's modulus": {"bar": "missed, with an error in a change of 21% (23% among films), against a bar of 11% and 64% for predicting no change", "least_change_taken_as_resolved": "26%"}, "refractive index": {"bar": "missed, with an error in a change of 4.1% among films, against a bar of 3.5% and 19% for predicting no change", "least_change_taken_as_resolved": "7%"}, "dielectric constant κ": {"bar": "missed, with an error in a change of 37% (45% among films), against a bar of 15% and 90% for predicting no change", "least_change_taken_as_resolved": "57%"}, "Tauc gap": {"bar": "missed, with an error in a change of 23%, against a bar of 9% and 39% for predicting no change", "least_change_taken_as_resolved": "26%"}, "mean bond length": {"bar": "missed, with an error in a change of 2.7% among films, against a bar of 2% and 22% for predicting no change", "least_change_taken_as_resolved": "4%"}, "mean coordination number": {"bar": "missed, with an error in a change of 13% (15% among films), against a bar of 10% and 69% for predicting no change", "least_change_taken_as_resolved": "17%"}}}, "atoms_in_the_cell": {"Al": 2, "Hf": 25, "O": 65, "Si": 6}, "density_g_per_cm3": 7.669, "youngs_modulus_gpa": 131.316, "mean_coordination": 5.727, "mean_bond_length_angstrom": 2.021, "formation_energy_ev_per_atom": -3.547, "static_dielectric_constant": 13.442, "refractive_index": 1.947, "tauc_gap_ev": 5.76, "bulk_modulus_gpa": 117.392, "shear_modulus_gpa": 49.984, "electronic_dielectric_constant": 3.696, "hse06_gap_between_levels_at_gamma_ev": 5.705, "failures": [], "structure_from_the_learned_potential": {"cubic_cell_side_angstrom": 10.854, "positions_angstrom": {"Al": [[7.744, 1.01, 0.441], [2.289, 0.912, 4.151]], "Hf": [[9.469, 6.677, 2.736], [1.351, 8.959, 10.193], [1.82, 5.559, 3.504], [4.162, 8.442, 7.882], [10.068, 8.642, 5.694], [4.541, 5.941, 10.105], [6.893, 7.573, 4.808], [5.903, 0.292, 3.434], [1.0, 5.117, 0.318], [9.928, 5.475, 6.024], [3.048, 0.269, 7.243], [2.17, 0.954, 0.235], [2.96, 3.195, 9.015], [8.132, 2.426, 5.158], [3.808, 8.831, 4.338], [10.178, 6.742, 8.911], [4.623, 8.88, 0.817], [6.489, 4.567, 7.153], [3.393, 2.994, 2.283], [4.38, 2.646, 5.363], [6.77, 10.307, 6.722], [6.407, 3.266, 10.194], [9.699, 10.836, 9.1], [5.506, 5.839, 2.522], [9.901, 3.346, 9.231]], "O": [[2.519, 1.211, 9.031], [9.156, 1.668, 10.201], [0.551, 0.01, 10.35], [1.07, 6.917, 10.019], [8.356, 4.235, 6.066], [8.954, 4.939, 2.039], [2.329, 7.627, 3.359], [4.91, 3.955, 8.947], [6.466, 6.199, 6.075], [0.518, 6.321, 1.981], [3.736, 2.158, 7.171], [8.993, 6.924, 4.82], [9.108, 8.01, 1.291], [8.48, 6.581, 7.64], [3.145, 10.114, 0.155], [9.882, 1.619, 5.459], [6.379, 8.428, 7.786], [3.527, 2.508, 0.293], [7.636, 2.917, 0.973], [8.47, 10.201, 10.692], [6.303, 2.814, 6.126], [5.026, 2.09, 3.309], [6.239, 6.054, 8.846], [4.917, 10.44, 7.587], [8.082, 0.169, 7.919], [6.54, 8.725, 0.649], [5.791, 9.371, 4.921], [10.406, 8.819, 9.191], [3.718, 6.483, 7.757], [10.439, 4.811, 7.855], [7.755, 3.709, 8.771], [4.478, 4.533, 6.201], [0.024, 5.157, 4.342], [0.925, 3.233, 10.123], [1.93, 10.003, 3.813], [8.158, 7.678, 9.771], [2.483, 9.43, 8.526], [6.63, 4.291, 3.112], [1.701, 4.112, 1.961], [2.235, 4.348, 7.592], [10.801, 7.236, 6.86], [4.309, 6.955, 1.194], [7.089, 0.673, 5.066], [4.354, 7.98, 9.824], [8.61, 2.658, 3.324], [4.544, 9.814, 2.631], [10.508, 10.255, 6.872], [2.375, 5.9, 5.431], [7.158, 0.375, 2.009], [1.132, 8.981, 1.374], [9.973, 5.168, 10.291], [3.87, 0.515, 5.048], [8.148, 9.031, 5.822], [3.188, 8.982, 6.185], [10.675, 8.497, 3.735], [6.324, 1.365, 10.281], [1.48, 0.887, 5.909], [2.235, 1.254, 2.296], [7.262, 6.949, 2.946], [3.841, 4.837, 3.103], [2.844, 4.985, 10.291], [5.669, 4.873, 0.569], [2.632, 2.739, 4.29], [4.936, 7.176, 4.019], [10.593, 1.685, 7.989]], "Si": [[8.093, 8.676, 0.268], [1.233, 8.798, 2.939], [3.137, 5.353, 6.713], [7.938, 3.736, 2.341], [7.256, 7.238, 8.453], [10.835, 0.973, 6.534]]}}, "structure_relaxed_by_dft": {"cubic_cell_side_angstrom": 10.742, "positions_angstrom": {"Al": [[7.375, 0.76, 0.497], [2.11, 1.061, 4.021]], "Hf": [[9.325, 6.5, 2.592], [1.624, 8.944, 10.119], [1.842, 5.41, 3.478], [4.155, 8.684, 7.986], [10.032, 8.438, 5.538], [4.613, 6.138, 10.226], [6.936, 7.449, 4.855], [5.416, 0.126, 3.652], [1.108, 5.139, 0.197], [9.826, 5.214, 6.09], [2.992, 0.484, 6.994], [2.197, 1.203, 0.076], [2.914, 3.396, 8.668], [7.83, 2.448, 4.905], [3.703, 8.151, 4.521], [10.108, 6.901, 8.862], [4.718, 9.094, 0.995], [6.483, 4.409, 7.251], [3.618, 3.007, 2.129], [4.279, 3.015, 5.109], [6.766, 10.239, 6.711], [5.967, 2.959, 10.161], [9.623, 10.725, 9.254], [5.607, 5.681, 2.575], [9.696, 3.234, 9.196]], "O": [[2.614, 1.407, 8.819], [8.999, 1.599, 10.317], [0.662, 0.086, 10.361], [1.149, 6.914, 9.904], [8.097, 4.214, 5.88], [8.797, 4.721, 1.795], [2.102, 7.57, 3.346], [4.917, 3.83, 8.656], [6.553, 6.424, 6.528], [0.478, 6.065, 1.966], [3.45, 2.46, 6.832], [8.933, 6.697, 4.746], [8.979, 7.578, 0.956], [8.526, 6.109, 7.708], [3.267, 10.27, 0.227], [9.458, 1.715, 5.663], [6.279, 8.486, 7.838], [3.88, 2.562, 0.138], [7.168, 2.555, 1.102], [8.313, 9.985, 0.075], [6.108, 2.74, 6.083], [5.081, 2.104, 3.287], [6.227, 6.044, 8.974], [4.894, 10.606, 7.43], [8.116, 0.064, 7.931], [6.363, 8.204, 0.226], [5.69, 9.134, 4.977], [10.494, 8.85, 9.161], [3.869, 6.742, 7.692], [10.338, 4.026, 7.523], [7.57, 3.52, 8.837], [4.59, 4.758, 6.174], [0.224, 4.986, 4.463], [1.064, 3.187, 10.068], [1.489, 10.122, 3.752], [8.206, 7.794, 9.268], [2.436, 9.684, 8.385], [6.808, 4.101, 3.313], [2.118, 4.294, 1.767], [2.202, 4.744, 7.374], [10.688, 7.058, 6.848], [4.459, 6.981, 1.415], [6.944, 0.583, 4.923], [3.845, 8.076, 9.964], [8.696, 2.367, 3.119], [4.155, 9.373, 2.909], [10.458, 10.082, 6.507], [2.702, 6.316, 5.282], [6.179, 10.59, 1.744], [1.169, 8.844, 1.309], [10.002, 5.121, 9.992], [3.74, 0.71, 4.872], [8.126, 8.845, 5.854], [3.207, 9.043, 6.176], [10.378, 8.334, 3.495], [6.161, 1.063, 10.011], [1.327, 1.125, 5.79], [2.373, 1.391, 2.147], [7.237, 6.911, 2.892], [4.05, 4.623, 3.4], [2.979, 5.077, 10.039], [5.474, 4.677, 0.744], [2.477, 2.895, 4.088], [5.111, 6.774, 4.244], [10.501, 1.451, 8.055]], "Si": [[7.936, 8.393, 0.054], [1.105, 8.82, 2.882], [3.294, 5.659, 6.64], [7.904, 3.466, 2.252], [7.151, 7.057, 8.071], [10.594, 0.967, 6.481]]}}, "run_times": ["melt and quench on the learned potential PET-MAD-S 1.6 (with VASP's single points, to correct its pressure), 6 runs (98 to 103 atoms): 6,928 to 7,610 s each on 4 vCPUs (AMD EPYC).", "r²SCAN+rVV10 relaxation in VASP, 6 runs (98 to 103 atoms): 454 to 2,482 s each on 16 vCPUs (AMD EPYC, Intel Xeon).", "r²SCAN response to a field in VASP, 4 runs (98 to 103 atoms): 1,617 to 3,099 s each on 16 vCPUs (AMD EPYC).", "r²SCAN+rVV10 force constants in VASP, 4 runs (98 to 103 atoms): 480 to 973 s each on 16 vCPUs (AMD EPYC, Intel Xeon).", "r²SCAN+rVV10 elastic constants in VASP, 6 runs (98 to 103 atoms): 781 to 1,352 s each on 16 vCPUs (AMD EPYC, Intel Xeon).", "HSE06 levels in VASP, 4 runs (98 to 103 atoms): 159 to 399 s each on 16 vCPUs (AMD EPYC, Intel Xeon).", "r²SCAN optical spectrum in VASP, 4 runs (98 to 103 atoms): 431 to 755 s each on 16 vCPUs (AMD EPYC, Intel Xeon)."]}